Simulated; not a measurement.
{"material": "amorphous SiO₂/largely crystalline HfO₂ with an oxide layer of 75% U and 25% Al", "family": "dipole layers between amorphous silica and largely crystalline hafnia", "design": {"dopant": "U", "codopant": "Al", "share": 25}, "added_cations_1e14_per_cm2": {"Al": 1.81, "U": 5.44}, "method": "Learned potentials made this structure. NEP89 quenched the two films, and PET-MAD relaxed them, and then, with every mass set to 25 u, melted the middle of the stack at 5000 K, held it at 3200 K for 4.5 ps, cooled it to 1400 K in 9 ps and then to 100 K, and relaxed it. r²SCAN at 500 eV (PAW, Γ point, dipole correction) then relaxed it for up to 12 steps, towards 0.12 eV/Å. Atoms tagged 0 stayed where the potentials put them, and those tagged 2 moved as one body. The undoped stacks' and crystalline oxides' values were calculated beforehand in the DFT code, with the same PAW files. A threshold shift is the vacuum step of a blank, which is the same stack with a layer of HfO₂, less this stack's.", "check_against_measurements": "This method missed its check: for six elements, differences between mean shifts were 0.32 V off, where 0.25 was allowed and predicting no change gives 0.44. That supports a large change's direction, and not its size. The other quantities are unchecked. Measured with Al alone, in other stacks: +40 mV for each 10¹⁴/cm² (Suarez-Segovia et al., IEEE Electron Device Letters), and +0.12 V for 0.56 nm of its oxide (Zheng et al., IEEE Transactions on Electron Devices, 2022). No measured shift was compared for U.", "limits": "There is no silicon channel, gate metal or fixed charge, and the layer was put at the interface by hand. The potentials have no explicit long-range electrostatics. PET-MAD's energies favour large dipoles more than r²SCAN's do, so it probably exaggerates differences between layers. The slab's free faces can set its gap. The melt's height is fixed by an assumed volume for each oxide, which the added thickness mostly repeats.", "note": "This is one small glass. Its step scatters from glass to glass by 0.6 to 1.2 V, depending on the layer, so only the mean of many is a prediction. A state's shares are as the DFT code divides it among the atoms, and another division would give other shares.", "zero_of_the_shifts": "The blank only adds HfO₂ to HfO₂, which should shift nothing, yet its vacuum step lies 0.26 ± 0.05 V from that of the stack with no layer, for an unknown cause. So the zero of these shifts is unsure by about that much, and those from the blank were mostly more negative than the measured ones. This layer's mean shift is negative from the blank and positive from the stack with no layer, so the calculation doesn't show which way it moves a threshold.", "threshold_shift_of_all_cells_V": {"mean": -0.113, "standard_error": 0.063, "cells": 118, "mean_from_the_stack_with_no_layer": 0.161}, "r2SCAN": {"vacuum_step_hafnia_less_silica_eV": -1.791, "slab_gap_eV": 1.457, "highest_filled_state_shares": {"Si": 0.0, "O": 0.66, "Hf": 0.02, "Al": 0.0, "U": 0.32}, "lowest_empty_state_shares": {"Si": 0.0, "O": 0.11, "Hf": 0.0, "Al": 0.0, "U": 0.89}, "threshold_shift_V": 0.013, "largest_force_left_eV_per_angstrom": 0.06, "dopants": {"Al": {"effective_coordination_number": 3.85, "oxygen_bond_angstrom": 1.773, "share_of_its_oxygens_on_Si": 0.0, "share_of_its_oxygens_on_Hf": 0.57}, "U": {"effective_coordination_number": 4.41, "oxygen_bond_angstrom": 2.006, "share_of_its_oxygens_on_Si": 0.16, "share_of_its_oxygens_on_Hf": 0.36}}, "Si_O_Si_bridges": 46, "oxygens_on_one_Si": 4, "O_O_bonds": 0}, "structure_from_the_learned_potentials": {"cell_angstrom": [10.5, 10.5, 30.0], "elements": "Si O O Si O O O O O O O O O O Si O O O O Si O Si O Si O O O Si O O Si O Si Si O O O O O Si O O Si Si Si Si Si O O O O O O Si Si O O O Si Si Si Si O O O O O O Si Si O O O O O Hf O O Hf Hf O O O Hf Hf O Hf O Hf O O Hf O O O O O O O O O O Hf Hf O Hf O Hf Hf Hf O O Hf O O O O O O O O Hf O O O O O O Hf O O Hf O Hf Hf O Hf O Hf Hf Hf O O O O O O Al Al O O O U O O O O U O O O U U O O O U O O O O U O", "tags": "01100000110010110111111101010010011001101110101111100110110000110000011012222112121222122211122222122121112111112111221112112121122211112221212211111111111111111111111111111", "positions_angstrom": [[5.218, 5.362, 7.946], [1.214, 5.883, 11.407], [8.38, 3.828, 9.32], [4.324, 3.213, 6.057], [1.137, 1.319, 5.872], [6.629, 0.207, 6.075], [0.399, 10.289, 8.027], [4.559, 6.758, 7.387], [0.472, 4.571, 9.301], [0.293, 2.652, 14.874], [2.836, 3.386, 5.415], [2.194, 7.564, 6.603], [0.895, 8.045, 9.773], [7.838, 1.337, 8.192], [1.084, 3.096, 9.184], [9.377, 6.3, 10.068], [4.456, 1.588, 6.186], [9.244, 9.405, 9.902], [5.381, 9.407, 12.397], [8.642, 1.602, 12.243], [5.392, 5.294, 9.562], [4.521, 9.706, 9.365], [3.846, 0.004, 10.592], [5.888, 2.709, 13.016], [0.028, 6.51, 5.454], [9.171, 0.04, 12.357], [10.154, 7.907, 7.608], [0.21, 6.974, 10.794], [5.563, 3.87, 5.181], [4.366, 4.037, 7.479], [0.156, 3.615, 13.591], [4.326, 9.26, 6.234], [7.028, 4.199, 5.882], [9.452, 5.02, 9.069], [10.122, 7.973, 11.99], [3.38, 8.829, 8.599], [7.637, 2.713, 6.091], [5.645, 8.674, 9.932], [4.902, 1.606, 12.338], [1.472, 2.885, 6.151], [3.621, 5.051, 11.529], [5.653, 6.717, 11.733], [6.048, 8.267, 11.464], [0.607, 7.782, 6.284], [2.126, 4.49, 11.535], [0.201, 0.11, 6.405], [9.024, 9.16, 11.521], [5.939, 4.033, 12.008], [7.162, 5.999, 17.169], [8.892, 4.811, 19.071], [3.884, 5.815, 17.157], [1.792, 2.91, 7.743], [9.182, 0.542, 6.094], [5.188, 5.248, 11.203], [8.658, 2.206, 9.321], [9.522, 5.233, 7.504], [8.119, 1.65, 10.708], [2.094, 3.232, 10.447], [10.381, 8.952, 8.84], [7.81, 1.194, 6.59], [5.103, 0.162, 6.627], [3.623, 8.076, 7.173], [10.3, 2.082, 9.257], [9.779, 2.736, 12.503], [5.194, 0.178, 8.235], [0.514, 9.245, 5.57], [6.644, 5.122, 7.178], [0.252, 3.848, 5.678], [9.777, 5.136, 5.917], [4.298, 0.116, 12.17], [5.488, 2.996, 14.554], [8.309, 4.967, 5.195], [6.704, 3.402, 17.245], [5.414, 8.449, 22.995], [5.415, 5.73, 22.81], [1.917, 6.984, 24.392], [1.916, 5.731, 22.81], [5.475, 2.146, 19.2], [8.887, 6.053, 20.731], [5.412, 1.729, 24.384], [5.36, 9.832, 19.18], [3.662, 0.436, 24.748], [3.656, 9.844, 21.111], [7.163, 9.567, 23.28], [0.164, 4.322, 23.298], [1.911, 3.204, 23.002], [3.641, 8.677, 19.175], [7.16, 2.876, 24.818], [8.911, 1.729, 24.386], [8.914, 3.207, 23.005], [8.911, 7.332, 19.038], [3.687, 3.204, 19.344], [7.157, 9.836, 21.096], [7.163, 8.131, 24.814], [1.907, 0.48, 22.797], [8.918, 5.735, 22.816], [8.91, 0.482, 22.797], [1.916, 8.451, 22.994], [0.181, 7.139, 20.847], [0.161, 2.876, 24.819], [5.412, 0.478, 22.796], [1.758, 7.227, 18.825], [3.664, 4.319, 23.29], [1.899, 0.706, 20.697], [0.16, 4.617, 21.105], [5.35, 6.021, 20.722], [3.665, 8.132, 24.813], [1.939, 6.028, 20.691], [7.161, 3.296, 19.452], [0.123, 3.323, 19.521], [7.119, 7.13, 20.826], [1.787, 6.603, 15.189], [5.414, 6.983, 24.393], [7.443, 8.771, 17.329], [10.284, 6.2, 16.79], [0.168, 1.842, 20.983], [7.16, 0.434, 24.753], [3.667, 5.688, 24.765], [2.335, 0.551, 15.764], [4.126, 8.004, 14.594], [2.11, 4.718, 19.145], [3.665, 9.567, 23.276], [7.183, 4.586, 21.104], [3.701, 4.615, 21.147], [7.165, 5.688, 24.77], [3.618, 7.175, 20.701], [8.915, 8.454, 23.002], [0.124, 9.822, 21.123], [8.899, 0.774, 20.722], [5.414, 3.203, 22.999], [0.172, 5.688, 24.774], [1.91, 1.729, 24.385], [10.312, 8.886, 17.296], [5.407, 0.694, 20.698], [7.097, 8.633, 19.315], [8.714, 7.776, 14.647], [0.166, 9.569, 23.278], [0.159, 0.434, 24.754], [8.917, 6.986, 24.399], [0.157, 8.636, 19.362], [7.163, 4.321, 23.296], [3.718, 2.593, 17.386], [3.662, 2.877, 24.814], [0.169, 8.132, 24.812], [3.143, 10.34, 13.247], [8.918, 9.921, 19.187], [0.429, 3.808, 17.546], [5.562, 5.94, 17.735], [8.768, 6.072, 17.72], [7.234, 0.891, 17.497], [1.83, 2.173, 19.135], [1.878, 9.808, 19.234], [5.78, 1.948, 16.466], [8.442, 0.473, 15.207], [5.41, 4.73, 19.124], [5.043, 0.388, 15.762], [7.157, 1.868, 20.966], [3.19, 9.405, 15.19], [3.642, 1.848, 20.862], [1.631, 3.842, 12.92], [0.101, 1.109, 17.188], [1.468, 2.323, 16.569], [1.89, 5.734, 17.097], [7.626, 8.422, 11.697], [8.917, 2.276, 19.242], [0.864, 8.874, 14.63], [10.432, 7.181, 14.566], [2.27, 4.098, 15.91], [5.41, 7.306, 18.92], [7.358, 1.999, 13.119], [3.388, 8.76, 17.173], [8.837, 10.151, 16.794], [10.078, 5.106, 13.962]]}, "structure_after_r2SCAN": {"cell_angstrom": [10.5, 10.5, 30.0], "elements": "Si O O Si O O O O O O O O O O Si O O O O Si O Si O Si O O O Si O O Si O Si Si O O O O O Si O O Si Si Si Si Si O O O O O O Si Si O O O Si Si Si Si O O O O O O Si Si O O O O O Hf O O Hf Hf O O O Hf Hf O Hf O Hf O O Hf O O O O O O O O O O Hf Hf O Hf O Hf Hf Hf O O Hf O O O O O O O O Hf O O O O O O Hf O O Hf O Hf Hf O Hf O Hf Hf Hf O O O O O O Al Al O O O U O O O O U O O O U U O O O U O O O O U O", "tags": "01100000110010110111111101010010011001101110101111100110110000110000011012222112121222122211122222122121112111112111221112112121122211112221212211111111111111111111111111111", "positions_angstrom": [[5.218, 5.362, 7.946], [1.188, 5.881, 11.393], [8.373, 3.819, 9.328], [4.324, 3.213, 6.057], [1.137, 1.319, 5.872], [6.629, 0.207, 6.075], [0.399, 10.289, 8.027], [4.559, 6.758, 7.387], [0.46, 4.561, 9.3], [0.205, 2.552, 14.741], [2.836, 3.386, 5.415], [2.194, 7.564, 6.603], [0.888, 8.055, 9.79], [7.838, 1.337, 8.192], [1.075, 3.087, 9.179], [9.36, 6.299, 10.049], [4.456, 1.588, 6.186], [9.217, 9.376, 9.885], [5.328, 9.396, 12.39], [8.615, 1.577, 12.185], [5.375, 5.294, 9.563], [4.517, 9.708, 9.353], [3.818, 0.0, 10.567], [5.866, 2.69, 12.963], [0.028, 6.51, 5.454], [9.152, 0.022, 12.329], [10.154, 7.907, 7.608], [0.187, 6.967, 10.777], [5.563, 3.87, 5.181], [4.366, 4.037, 7.479], [0.096, 3.566, 13.485], [4.326, 9.26, 6.234], [7.028, 4.199, 5.882], [9.441, 5.009, 9.062], [10.06, 7.937, 11.985], [3.38, 8.829, 8.599], [7.637, 2.713, 6.091], [5.64, 8.677, 9.926], [4.884, 1.584, 12.297], [1.472, 2.885, 6.151], [3.591, 5.065, 11.525], [5.625, 6.715, 11.734], [6.01, 8.264, 11.458], [0.607, 7.782, 6.284], [2.103, 4.491, 11.515], [0.201, 0.11, 6.405], [8.985, 9.144, 11.497], [5.9, 4.034, 11.999], [6.878, 5.849, 17.006], [8.615, 4.655, 18.926], [3.616, 5.695, 17.085], [1.792, 2.91, 7.743], [9.182, 0.542, 6.094], [5.158, 5.251, 11.195], [8.651, 2.199, 9.311], [9.522, 5.233, 7.504], [8.075, 1.597, 10.666], [2.088, 3.228, 10.438], [10.381, 8.952, 8.84], [7.81, 1.194, 6.59], [5.103, 0.162, 6.627], [3.623, 8.076, 7.173], [10.291, 2.074, 9.255], [9.771, 2.702, 12.362], [5.194, 0.178, 8.235], [0.514, 9.245, 5.57], [6.644, 5.122, 7.178], [0.252, 3.848, 5.678], [9.777, 5.136, 5.917], [4.255, 0.106, 12.14], [5.441, 2.912, 14.512], [8.309, 4.967, 5.195], [6.464, 3.248, 17.195], [5.127, 8.303, 22.857], [5.128, 5.584, 22.672], [1.63, 6.838, 24.254], [1.629, 5.584, 22.672], [5.177, 1.984, 19.054], [8.614, 5.903, 20.594], [5.125, 1.583, 24.246], [5.092, 9.679, 19.049], [3.375, 0.29, 24.61], [3.374, 9.694, 20.973], [6.876, 9.42, 23.143], [-0.123, 4.175, 23.16], [1.624, 3.058, 22.864], [3.39, 8.516, 19.022], [6.873, 2.73, 24.68], [8.624, 1.583, 24.248], [8.626, 3.061, 22.867], [8.63, 7.16, 18.893], [3.401, 3.063, 19.246], [6.866, 9.695, 20.969], [6.876, 7.984, 24.676], [1.62, 0.334, 22.659], [8.631, 5.589, 22.679], [8.623, 0.336, 22.66], [1.629, 8.305, 22.856], [-0.096, 6.996, 20.695], [-0.126, 2.729, 24.682], [5.125, 0.332, 22.658], [1.471, 7.037, 18.656], [3.376, 4.173, 23.153], [1.609, 0.527, 20.554], [-0.139, 4.468, 20.974], [5.084, 5.88, 20.593], [3.378, 7.986, 24.675], [1.649, 5.882, 20.561], [6.878, 3.145, 19.332], [-0.181, 3.163, 19.401], [6.856, 6.992, 20.709], [1.561, 6.543, 15.147], [5.128, 6.836, 24.255], [7.187, 8.613, 17.204], [9.972, 6.057, 16.596], [-0.108, 1.696, 20.847], [6.873, 0.288, 24.615], [3.38, 5.541, 24.627], [2.046, 0.359, 15.747], [3.926, 7.931, 14.386], [1.805, 4.535, 19.05], [3.378, 9.421, 23.139], [6.898, 4.449, 20.97], [3.429, 4.459, 21.008], [6.878, 5.541, 24.633], [3.331, 7.014, 20.548], [8.628, 8.307, 22.865], [-0.144, 9.681, 20.977], [8.613, 0.615, 20.578], [5.127, 3.057, 22.861], [-0.115, 5.542, 24.636], [1.623, 1.583, 24.247], [10.054, 8.738, 17.158], [5.117, 0.54, 20.562], [6.846, 8.493, 19.197], [8.61, 7.991, 14.771], [-0.122, 9.423, 23.141], [-0.128, 0.288, 24.616], [8.63, 6.84, 24.261], [-0.142, 8.497, 19.189], [6.876, 4.175, 23.158], [3.402, 2.475, 17.245], [3.374, 2.73, 24.676], [-0.118, 7.986, 24.675], [3.059, 10.34, 13.184], [8.626, 9.753, 19.071], [0.156, 3.645, 17.414], [5.296, 5.792, 17.61], [8.477, 5.915, 17.566], [6.946, 0.699, 17.224], [1.534, 1.988, 18.969], [1.614, 9.628, 19.089], [5.5, 1.818, 16.386], [8.267, 0.405, 14.978], [5.126, 4.58, 18.999], [4.794, 0.279, 15.562], [6.859, 1.716, 20.828], [2.987, 9.286, 15.056], [3.34, 1.698, 20.729], [1.591, 3.841, 12.895], [-0.253, 0.979, 17.012], [1.212, 2.111, 16.518], [1.612, 5.566, 17.001], [7.587, 8.42, 11.71], [8.624, 2.117, 19.118], [0.686, 8.777, 14.476], [10.234, 7.101, 14.468], [2.0, 4.062, 15.839], [5.167, 7.15, 18.804], [7.351, 2.03, 13.061], [3.203, 8.598, 17.033], [8.541, 9.876, 16.432], [9.942, 5.042, 13.806]]}, "run_times": ["melt and quench of 2 cells with the learned potential PET-MAD, 64 runs (173 atoms): 2,999 to 6,741 s each on 4 vCPUs (AMD EPYC, Intel Xeon).", "r²SCAN relaxation, 126 runs (173 atoms): 633 to 6,068 s each on 16 vCPUs (AMD EPYC, Intel Xeon).", "HSE06 single point, 4 runs (173 atoms): 687 to 966 s each on 16 vCPUs (AMD EPYC, Intel Xeon)."]}